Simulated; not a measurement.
{"formula": "GdNbO4", "space_group": "C2/c", "property": "refractive index and optical absorption", "method": {"name": "r²SCAN by independent particles, moved to HSE06's gap, without excitons, local fields, phonons or spin–orbit coupling", "program": "dft", "known_error": "We have no test on magnets, and in our tests on 54 other crystals with direct gaps over 1.2 eV, it missed the refractive index measured below the gap by 3% on average."}, "notes": ["In a magnet one shift for all transitions is crude, and those within an ion's own shell, which colour many such crystals, are missing. r²SCAN misplaces the f levels of Gd, so the transitions from or to them are unreliable.", "The onsets share the error of HSE06's gap. In our tests on 35 oxides of early transition metals to which it gave over 4 eV, HSE06's gap was always wider than the measured one, mostly an edge of absorption, by 1.0 eV on average.", "Coordinates of k are in the reciprocal axes of the conventional cell.", "The remaining notes are on the crystal's structure and ground state.", "In a wide-gap oxide of Ti, V, Nb, Ta, Mo or W, the gap in r²SCAN is typically 0 to 15% below the measured edge of absorption, by our tests.", "r²SCAN can choose the wrong magnetic order, or give one to a crystal that really has none."], "structure": {"cell": {"a": 7.151, "b": 11.12, "c": 5.127, "beta": 131.62}, "sites": [["Gd", "4e", 0, 0.1286, 0.25], ["Nb", "4e", 0, 0.6072, 0.25], ["O", "8f", 0.1571, 0.2909, 0.6611], ["O", "8f", 0.2444, 0.4674, 0.1968]], "relaxed_in": "r²SCAN", "starting_structure": "a calculated one from the Materials Project"}, "values": {"refractive_index_at_long_wavelengths": 2.12, "electronic_permittivity": 4.5, "refractive_index_at_589_nm": 2.17, "refractive_index_at_589_nm_by_polarisation": {"along b": 2.12, "nearly perpendicular to the bc plane": 2.15, "at 8° from c": 2.23}, "birefringence_at_long_wavelengths": 0.103, "birefringence_at_589_nm": 0.113, "abbe_number": 36, "onset_of_direct_absorption_at_1_per_μm_eV": 5.38, "onset_above_band_gap_eV": 0.13, "onset_of_direct_absorption_at_10_per_μm_eV": 5.66, "direct_absorption_at_589_nm_per_μm": 0, "efficiency_of_an_ideal_solar_cell_0.5_μm_thick_by_direct_absorption_percent": 0.0}, "measured": ["The measured optical gap is 4.93 eV, from a fit that allows for excitons, at an unstated temperature, by diffuse reflectance, on a powder, taken here to be of the form with space group C2/c (Garg et al., arXiv:2401.13477, 2024).", "A measured optical gap includes the effect of vibrations, which usually narrow it, by as much as 1 eV in the widest gaps. The exciton's binding lowers it too, and only some calculations include that. It can lie above a calculated one where the gap is indirect or forbidden, or where it is read from a Tauc plot, which depends on the kind of transition that is assumed."], "ground_state": {"method": "r²SCAN", "program": "dft", "energy_above_hull_meV_per_atom": 0, "magnetic_order": "antiferromagnetic"}, "notes_on_the_results": {"notes": ["Every transition is moved up by 1.08 eV, which makes the least direct gap 5.37 eV, as in HSE06. The band gap in HSE06 is 5.25 eV, and without phonons nothing is absorbed between the two.", "The transition across r²SCAN's least direct gap, at the zone-boundary point k = (0, 1, 0), is allowed: its Kane energy 2|p|²/m is 1.1 eV, as a mean over polarisations.", "Some polarisation reaches 1 per μm at 5.37 eV, and at 5.60 eV all of them do, a spread of 0.22 eV.", "Up to 12 eV, the mean ε₂, smoothed, has peaks of 5.8 at 6.5 eV and 6.8 at 9.6 eV."]}, "run_times": {"this_property": ["HSE06 single point with band energies (12 atoms, 32 k-points, bands at 5 k-points, spin-polarised): 72 s on 16 vCPUs (AMD EPYC).", "r²SCAN single point with independent-particle optics, 2 runs (12 atoms, 256 k-points, spin-polarised): 85 s (1 k-point for the optics, 55 empty bands) and 6.8 min (69 empty bands) on 16 vCPUs.", "Together these used 2.5 vCPU-hours."]}}